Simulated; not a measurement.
{"formula": "CoIr", "space_group": "C2/m", "property": "electric field gradients and quadrupole couplings", "method": {"name": "r²SCAN", "program": "dft", "known_error": "These runs use the DFT code's usual PAW data, as the ground state did."}, "notes": ["The gradients are for atoms at rest. Vzz is the tensor's principal value of largest size. A coupling is the size of eQVzz/h, for the isotope's tabulated quadrupole moment Q (Stone, IAEA, INDC(NDS)-0833, 2021).", "Spin–orbit coupling is left out, which can move the gradients at and beside Ir. In our tests it moved some heavy elements' by next to nothing, and Bi's in Bi₂Se₃ by over half.", "The gradients are those of the magnetic state, whose order, uneven filling of the orbitals or slight distortion can give a site a gradient or an asymmetry that the structure's symmetry forbids. Where it makes a site's atoms differ, the largest is given. An NQR line leaves out the hyperfine field of that order, which would split it.", "The remaining notes are on the crystal's structure and ground state.", "r²SCAN puts the magnetic metals Cr, Fe and Co too low in energy beside many of their compounds, so one that has been made can seem unstable, most of all where that element is among its competing phases.", "r²SCAN can give a metal moments that are too large, or that the real one lacks, and can choose the wrong order."], "caution": "Some of these results are doubtful; see the notes after them.", "structure": {"cell": {"a": 8.678, "b": 2.666, "c": 4.452, "beta": 100.86}, "sites": [["Co", "4i", 0.1263, 0, 0.3802], ["Ir", "4i", 0.3754, 0, 0.1336]], "relaxed_in": "r²SCAN", "starting_structure": "a calculated one from the Alexandria database"}, "values": {"sites": {"Co": {"Vzz_1e21_V_per_m2": -1.49, "asymmetry": 0.21, "isotope": "59Co", "quadrupole_coupling_size_MHz": 15.1, "highest_NQR_line_MHz": 3.23}, "Ir": {"Vzz_1e21_V_per_m2": -6.52, "asymmetry": 0.54, "Vzz_axis": "along b (towards a neighbouring Ir)", "isotope": "191Ir", "quadrupole_coupling_size_MHz": 129, "highest_NQR_line_MHz": 67.3}}}, "ground_state": {"method": "r²SCAN", "program": "dft", "energy_above_hull_meV_per_atom": 59, "magnetic_order": "antiferromagnetic"}, "notes_on_the_results": {"notes": ["By Löwdin's projections in the DFT code, Ir's d orbitals hold 7.98 electrons, and dxy + dx²−y² − (dxz + dyz)/2 − dz² is +0.04, with z along the axis of Vzz. These counts move charge from anions to cations, so they compare only between sites with like neighbours, and to about 0.03 electron. A positive imbalance makes Vzz more positive, but uneven p orbitals, which aren't counted, often outweigh it.", "The gradient at Ir is less sure than the known error says.", "At Co, a coarser mesh of k-points may change the gradient by up to a quarter, or by 0.04 × 10²¹ V/m² where it is small.", "The remaining notes are on the crystal's structure and ground state.", "Another structure of this formula, one from the Materials Project in space group P-6m2, lies 48 meV per atom below the crystal."]}, "run_times": {"this_property": ["r²SCAN single point with electric field gradients (8 atoms, 4,320 k-points, spin-polarised): 4.4 min on 16 vCPUs (Intel Xeon).", "r²SCAN single point with electric field gradients on a coarser k-mesh as a check (8 atoms, 1,920 k-points, spin-polarised): 2.5 min on 16 vCPUs (Intel Xeon).", "r²SCAN single point (8 atoms, 960 k-points, spin-polarised): 49 s on 16 vCPUs (Intel Xeon).", "Together these used 2.1 vCPU-hours."]}}